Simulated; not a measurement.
{"formula": "Cu2CdSiTe2S2", "space_group": "Fmm2", "property": "point defect", "of": {"defect": "F on S's site"}, "method": {"name": "HSE06 supercell at one k-point, with the atoms held where r²SCAN left them after a search in PBEsol, and corrected for its size", "program": "VASP 6.6.1, with our DFT code for the band gap and the permittivities, and pydefect 0.10.1 for the correction"}, "notes": ["Charges from +1 to −1 were calculated, in a supercell of 48 atoms whose images lie 10.7 Å apart. There, at one mean-value k-point, away from Γ, VASP relaxed eleven defect structures with PBEsol, and then, with r²SCAN, the best at each charge that the defect held. A relaxation stops, often at its first step in the second functional, once it is predicted to gain under 4 meV more in the first or 8 meV in the second, and that gain is counted. One that runs out of steps may have up to 50 meV left. The size correction (after Kumagai and Oba) uses a static permittivity of 10.9 to 12.3 by axis.", "Only the nearest neighbours are listed, so longer bonds may be left out.", "A shallow level's depth isn't the hybrid's own, since the model takes its mass and permittivity from the study in r²SCAN.", "The remaining notes are on the crystal's structure and ground state.", "r²SCAN puts Cu's and Ag's filled d levels too high, so such a compound's gap is typically 0.6 to 1.1 eV too narrow, and can close."], "structure": {"cell": {"a": 8.194, "b": 8.265, "c": 11.006}, "sites": [["Cu", "8b", 0.25, 0.25, 0], ["Cd", "4a", 0, 0, 0.2079], ["Si", "4a", 0, 0, 0.7114], ["Te", "8c", 0, 0.231, 0.859], ["S", "8d", 0.2143, 0, 0.5947]], "relaxed_in": "r²SCAN", "starting_structure": "a calculated one from the Open Quantum Materials Database"}, "values": {"host_band_gap_eV": 1.17, "stable_charges": [1, 0], "transition_levels": [{"charges": "+1/0", "above_valence_band_eV": 1.15, "below_conduction_band_eV": 0.02, "kind": "shallow donor"}]}, "ground_state": {"method": "r²SCAN", "program": "our DFT code", "energy_above_hull_meV_per_atom": 77, "magnetic_order": "none"}, "notes_on_the_results": {"notes": ["VASP then ran HSE06 on three of the defect's structures and on the perfect cell, with the atoms held. Those are the states that were stable in r²SCAN or might become so, and the hybrid hasn't tested any other charge. The valence-band top is the perfect cell's highest level, moved by r²SCAN's step from its k-point to the true top, and the gap of 1.2 eV is HSE06's by our DFT code. These values leave out spin–orbit coupling, which narrows the ground state's gap by 0.02 eV.", "As the Fermi level rises through the gap, the defect's charge goes from +1 to 0. (+1/0) is shallow: no deeper state of its electron was found, and a hydrogen-like model with a calculated band mass of 0.21 free-electron masses binds it by roughly 0.021 eV. No negative state was found to be stable in the gap (though the crossing (+1/−1) lies only 0.31 eV inside the conduction band).", "Counting from the valence-band top, the study from r²SCAN's energies, in the same gap, has (+1/0) shallow, about 0.021 eV from the conduction-band bottom by a hydrogen-like model.", "At a charge of +1, it has 1 Si at 1.62 Å, where S had 1 Si at 2.18 Å, 2 Cu at 2.33 Å and 1 Cd at 2.65 Å (of which 2 Cu are now 3.48 to 3.60 Å away and 1 Cd is now 3.87 Å away), and lies 0.8 Å off the site, and 2 Cu atoms have moved 0.9 Å away from the defect's site."], "on_the_method": {"known_error": "Twenty donors' levels were 0.13 eV from measured ones on average, but the eight deeper than 0.1 eV were 0.3 off and the worst 1.2."}}, "run_times": {"this_property": ["Our DFT code, r²SCAN single point (8 atoms, 4×4×4 k-mesh): 12 s on 4 vCPUs (AMD EPYC).", "Our DFT code, HSE06 single point with band energies (8 atoms, 75 k-points, bands at 1 k-point): 56 s on 16 vCPUs (AMD EPYC).", "Our DFT code, r²SCAN single point with band energies (8 atoms, 5×5×5 k-mesh, bands at 4 k-points): 17 s on 4 vCPUs (AMD EPYC).", "Our DFT code, r²SCAN DFPT Γ-point phonons, permittivity and Born charges with their ground state (8 atoms, 200 k-points, further k-points of its own for the field's response): 84 s on 16 vCPUs (AMD EPYC).", "pydefect, finite-size charge corrections, 12 runs: 2 to 3 s each on 4 vCPUs (AMD EPYC), summing to 26 s.", "Its runs, timed or not, include those on the perfect crystal, and the semilocal search for the defect's structures."]}}